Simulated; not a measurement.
{"molecule": "Co(PF3)3", "what": "How tris(trifluorophosphine)cobalt ionises, takes up an electron and breaks into ions, in the gas", "formula": "CoF9P3", "ligands": {"PF3": "trifluorophosphine"}, "about": "Each species is calculated as one molecule in vacuum, in its lowest form found. Molecules are chosen to fill series, and some have never been made.", "series": ["The ions of M(PF3)3, in the gas", "The ions of Co(PF3)ₙ, in the gas", "Ions by the loss of PF3 from M(PF3)3, in the gas", "Ions by the loss of PF3 from Co(PF3)ₙ, in the gas"], "method": {"program": "PySCF 2.15.1, with density fitting. Our own code converges most of its orbitals, by direct minimisation, moves the atoms, and does some of its sums in a faster order.", "structures": "Relaxed in ωB97X-D3(BJ) and def2-TZVP (def2-SVP on C and H past 12 atoms), with core potentials beyond Kr, and with diffuse s and p functions for an anion. Differences of its forces gave the harmonic vibrations. Hirshfeld's charges and spins rest on spherical, spin-restricted Hartree–Fock atoms in their ground configurations, with fractional fillings.", "search": "A neutral's shapes, conformers and spins were searched with the learned potential OrbMol-v2, and then with DFT. Each ion was relaxed in its likely spins, first in def2-SVP, from the neutral's structure, from forms that the potential proposed and, with up to 8 atoms, from stretched and bent ones. It's the lowest form that any start reached, even if its bonds changed. Other isomers weren't searched for, and may lie lower.", "energies": "Differences of single points on those structures, with all electrons and scalar relativity (X2C), in x2c-TZVPPall with diffuse s, p and d functions (on H, x2c-TZVPall with a diffuse s). Each electronic state is the lowest found in ωB97X-D3(BJ), and the other methods start from it. Open shells are unrestricted, and so is a singlet where that was found to lower it. The main method is ωB97M-V, whose VV10 term is added after convergence, and B2GP-PLYP is a double hybrid. Each species has the spin that is lowest in ωB97M-V, unless all three other functionals put another lower. PBE0, and r²SCAN more so, tend to spread a hole or an extra electron too widely, which makes such ions too stable. An anion counts only if it holds its electron, in ωB97M-V and at its own structure, since the energy of one that doesn't depends on the basis.", "shared_terms": "Every method's value includes the same spin–orbit shift, from two-component X2C with Boettger's screening, in a split-valence basis, with 30% exact and 70% non-collinear Slater exchange, whose spin part is scaled where a transition metal's spin would otherwise change. In tests that scaling itself lowered a state by up to 0.14 eV (2% of an ionisation energy), and which states had it isn't recorded. The shift can also miss much of a degenerate level's lowering, which matters most in small radicals of heavy metals. Adiabatic values and thresholds are for 0 K, with the same unscaled zero-point energies. Vertical ones have none. An affinity is positive where the anion lies below the neutral.", "neutrals_whose_search_was_refined_in_PBE0-D3(BJ)_in_dft": ["PF3"]}, "checks_against_measurements": ["On 24 measured vertical ionisation energies of transition metals' compounds (d⁰ and d¹⁰ halides and oxides, metallocenes and two carbonyls), ωB97M-V is off by a mean of 0.22 eV (2.3%), which passes the limit of 5% that was set beforehand, as do its trends. It had no case like this one, so this counts as unchecked.", "On 23 measured adiabatic ionisation energies of transition metals' compounds (small oxides, carbonyls, Cp compounds and three monofluorides), ωB97M-V is off by a mean of 0.22 eV (2.9%), which passes the limit of 5% that was set beforehand, as do its trends. It had no case like this one, so this counts as unchecked.", "On 36 measured adiabatic electron affinities of transition metals' compounds (mostly oxides and carbonyls, with only two halides), ωB97M-V is off by a mean of 0.20 eV (9.8%), which passes the limit of 12% that was set beforehand, as do its trends. It had no case like this one, so this counts as unchecked.", "On 14 measured vertical detachment energies (two thirds of them of metal halides' closed-shell anions), ωB97M-V is off by a mean of 0.13 eV (2.7%), but that is too few to judge. It gave no value for 1 more. Its mean signed error is -2.0%, and its largest is 0.22 eV. Its differences between related molecules are 17% off, and 5 of the 5 that are clearly not zero have the right sign. The other methods' mean errors are PBE0-D3(BJ) 11.1% on 14, r²SCAN-D4 15.0% on 14, B2GP-PLYP-D3(BJ) 5.4% on 14, CCSD(T) 1.2% on 14.", "On 16 measured thresholds of dissociative ionisation (of halomethanes, three hydrides and three carbonyls), ωB97M-V is off by a mean of 0.25 eV (2.1%), which passes the limit of 3% that was set beforehand, as do its trends. It had no case like this one, so this counts as unchecked.", "Vertical affinities and the other thresholds have no check of their own."], "check_of_the_search": "120 of these molecules, of up to 25 atoms, were drawn at random and calculated again from other starts, with twice the search. Of 63 main-group ones, 59 kept their ionisation energies and adiabatic affinity within 0.05 eV (about 0.5% of an ionisation energy), and in 1 a value changed by over 0.2 eV or only one search found the ion. Of 57 with a transition metal, 54 kept their ionisation energies and adiabatic affinity within 0.05 eV (about 0.5% of an ionisation energy), and in none a value changed by over 0.2 eV or only one search found the ion.", "check_in_a_second_code": "Psi4 1.11 repeated ωB97M-V's single points for 56 small molecules drawn at random, from its own first guess and with no search for the electronic state. Of 99 adiabatic ionisation energies and affinities, 88 agree within 0.02 eV (about 0.2% of an ionisation energy, or 1% of an affinity), and 9 differ by over 0.1 eV. In 8 of those Psi4's total energies are the higher, as they would be if it stopped in a higher state. The median difference is 0.3 meV. ", "doubts": ["Some of these results are doubtful; see the notes after them."], "ionisation": {"vertical_ionisation_energy": {"eV": {"ωB97M-V": 8.18, "PBE0-D3(BJ)": 8.23, "r²SCAN-D4": 8.4, "B2GP-PLYP-D3(BJ)": 8.82}, "agreement": "They agree on its sign, and span 0.64 eV (8% of ωB97M-V's).", "of_which_eV": {"spin–orbit": 0.0}}, "adiabatic_ionisation_energy": {"eV": {"ωB97M-V": 7.11, "PBE0-D3(BJ)": 7.17, "r²SCAN-D4": 7.49, "B2GP-PLYP-D3(BJ)": 7.77}, "agreement": "They agree on its sign, and span 0.66 eV (9% of ωB97M-V's).", "of_which_eV": {"zero-point": 0.01, "spin–orbit": 0.0}}, "the_ion's_relaxation_from_the_neutral's_structure_in_ωB97M-V_eV": -1.09, "the_orbital_that_is_emptied_in_ωB97M-V": {"percent_on": {"Co 3d": 65, "P 3p": 17, "F 2p": 6, "P 3s": 4, "beyond the free atoms' filled and partly filled shells": 7}, "rms_radius_Å": 1.4, "without_that_electron_it_is_a": "triplet"}}, "attachment": {"vertical_electron_affinity": {"eV": {"ωB97M-V": 1.36, "PBE0-D3(BJ)": 1.41, "r²SCAN-D4": 1.79, "B2GP-PLYP-D3(BJ)": 4.05}, "agreement": "They agree on its sign, and span 2.69 eV (198% of ωB97M-V's).", "of_which_eV": {"spin–orbit": 0.0}}, "adiabatic_electron_affinity": {"eV": {"ωB97M-V": 2.17, "PBE0-D3(BJ)": 2.16, "r²SCAN-D4": 2.67, "B2GP-PLYP-D3(BJ)": 5.0}, "agreement": "They agree on its sign, and span 2.84 eV (131% of ωB97M-V's).", "of_which_eV": {"zero-point": 0.02, "spin–orbit": 0.0}}, "anion's_vertical_detachment_energy": {"eV": {"ωB97M-V": 3.26, "PBE0-D3(BJ)": 3.27, "r²SCAN-D4": 3.56, "B2GP-PLYP-D3(BJ)": 5.77}, "agreement": "They agree on its sign, and span 2.51 eV (77% of ωB97M-V's).", "of_which_eV": {"spin–orbit": 0.0}}, "the_ion's_relaxation_from_the_neutral's_structure_in_ωB97M-V_eV": -0.8, "the_extra_electron's_orbital_in_the_relaxed_anion_in_ωB97M-V": {"percent_on": {"Co 3d": 75, "P 3p": 12, "P 3s": 4, "beyond the free atoms' filled and partly filled shells": 5}, "rms_radius_Å": 1.3, "without_that_electron_it_is_a": "doublet"}}, "breaking": {"a_threshold_is": "The least energy that an electron has to bring, for two parts at rest in their lowest forms. An ion can appear later than that, since no barrier or rate of breaking is calculated, and attachment happens only at the molecule's resonances, which aren't calculated either. A negative threshold means that the step gives out energy. To break a bond into neutrals or an ion pair, an electron usually has to excite the molecule first, which can take several eV more than the energy given. Only the breaks that are listed were calculated, and another, such as one within a ligand or the loss of H2 or HX, may need less.", "breaks": [{"parts": [{"species": "Co(PF3)2", "name": "bis(trifluorophosphine)cobalt", "spins": {"Co(PF3)2": "doublet", "Co(PF3)2⁺": "triplet", "Co(PF3)2⁻": "singlet"}, "in_ωB97M-V_eV": {"adiabatic ionisation energy": 6.48, "adiabatic electron affinity": 1.11}}, {"species": "PF3", "name": "phosphorus trifluoride", "spins": {"PF3": "singlet", "PF3⁺": "doublet", "PF3⁻": "doublet"}, "in_ωB97M-V_eV": {"adiabatic ionisation energy": 11.4, "adiabatic electron affinity": -0.36}}], "thresholds": [{"bond dissociation energy at 0 K": "Co(PF3)3 → Co(PF3)2 + PF3", "eV": {"ωB97M-V": 1.43, "PBE0-D3(BJ)": 1.62, "r²SCAN-D4": 1.8, "B2GP-PLYP-D3(BJ)": 2.83}, "agreement": "They agree on its sign, and span 1.40 eV (98% of ωB97M-V's).", "of_which_eV": {"zero-point": -0.07, "spin–orbit": 0.0}}, {"dissociative ionisation": "e⁻ + Co(PF3)3 → Co(PF3)2⁺ + PF3 + 2 e⁻", "eV": {"ωB97M-V": 7.91, "PBE0-D3(BJ)": 8.11, "r²SCAN-D4": 8.7, "B2GP-PLYP-D3(BJ)": 8.7}, "agreement": "They agree on its sign, and span 0.79 eV (10% of ωB97M-V's).", "of_which_eV": {"zero-point": -0.04, "spin–orbit": -0.01}, "dissociation_energy_of_Co(PF3)3⁺_into_these_in_ωB97M-V_eV": 0.8}, {"dissociative ionisation": "e⁻ + Co(PF3)3 → Co(PF3)2 + PF3⁺ + 2 e⁻", "eV": {"ωB97M-V": 12.83, "PBE0-D3(BJ)": 12.8, "r²SCAN-D4": 12.82, "B2GP-PLYP-D3(BJ)": 14.08}, "agreement": "They agree on its sign, and span 1.28 eV (10% of ωB97M-V's).", "of_which_eV": {"zero-point": -0.04, "spin–orbit": 0.0}, "dissociation_energy_of_Co(PF3)3⁺_into_these_in_ωB97M-V_eV": 5.72}, {"dissociative attachment": "e⁻ + Co(PF3)3 → Co(PF3)2⁻ + PF3", "eV": {"ωB97M-V": 0.33, "PBE0-D3(BJ)": 0.42, "r²SCAN-D4": 0.12, "B2GP-PLYP-D3(BJ)": 1.1}, "agreement": "They agree on its sign, and span 0.98 eV (297% of ωB97M-V's).", "of_which_eV": {"zero-point": -0.1, "spin–orbit": 0.0}, "dissociation_energy_of_Co(PF3)3⁻_into_these_in_ωB97M-V_eV": 2.5}, {"dissociative attachment": "e⁻ + Co(PF3)3 → Co(PF3)2 + PF3⁻", "eV": {"ωB97M-V": 1.8, "PBE0-D3(BJ)": 1.82, "r²SCAN-D4": 1.97, "B2GP-PLYP-D3(BJ)": 3.17}, "agreement": "They agree on its sign, and span 1.37 eV (76% of ωB97M-V's).", "of_which_eV": {"zero-point": -0.15, "spin–orbit": 0.0}, "dissociation_energy_of_Co(PF3)3⁻_into_these_in_ωB97M-V_eV": 3.97}, {"ion pair": "e⁻ + Co(PF3)3 → Co(PF3)2⁺ + PF3⁻ + e⁻", "eV": {"ωB97M-V": 8.28, "PBE0-D3(BJ)": 8.31, "r²SCAN-D4": 8.87, "B2GP-PLYP-D3(BJ)": 9.04}, "agreement": "They agree on its sign, and span 0.76 eV (9% of ωB97M-V's).", "of_which_eV": {"zero-point": -0.12, "spin–orbit": -0.01}}]}], "notes": ["In ωB97M-V the lowest dissociative ionisation here is e⁻ + Co(PF3)3 → Co(PF3)2⁺ + PF3 + 2 e⁻, at 7.91 eV. It's the lowest in the other methods too.", "In ωB97M-V the lowest dissociative attachment here is e⁻ + Co(PF3)3 → Co(PF3)2⁻ + PF3, at 0.33 eV. It's the lowest in the other methods too."]}, "structures": [{"species": "Co(PF3)3", "spin": "doublet", "⟨S²⟩_in_ωB97M-V": 0.78, "starts_relaxed": {"by the learned potential": 16, "by DFT": 3}, "in_ωB97X-D3(BJ)": {"parts": [{"part": "Co", "count": 1, "Hirshfeld_charge_e": -0.11, "Hirshfeld_spin": 1.1}, {"part": "PF3", "count": 3, "distances_Å": {"Co–P": 2.108}, "Hirshfeld_charge_e": 0.04, "Hirshfeld_spin": -0.03}], "angles_degrees": {"P–Co–P": [115, 119, 127]}, "zero_point_energy_eV": 0.866, "atoms_Å": "Co 0.000 0.000 0.000; F -2.532 -1.982 0.533; P -1.998 -0.659 -0.120; F -2.627 -0.889 -1.537; F -3.070 0.309 0.486; F 0.721 3.020 -0.166; P 0.557 1.738 -1.049; F -0.307 2.377 -2.192; F 1.921 1.779 -1.817; F 2.899 -1.151 0.496; P 1.528 -0.836 1.185; F 1.406 -2.186 1.976; F 2.032 0.047 2.376"}}, {"species": "Co(PF3)3⁺", "spin": "triplet", "⟨S²⟩_in_ωB97M-V": 2.02, "spins_relaxed": ["singlet", "triplet"], "starts_relaxed": {"by the learned potential": 32, "by DFT": 6}, "in_ωB97X-D3(BJ)": {"parts": [{"part": "Co", "count": 1, "Hirshfeld_charge_e": 0.17, "Hirshfeld_spin": 1.88}, {"part": "PF3", "count": 3, "distances_Å": {"Co–P": 2.264}, "Hirshfeld_charge_e": 0.28, "Hirshfeld_spin": 0.04}], "angles_degrees": {"P–Co–P": [101, 102]}, "zero_point_energy_eV": 0.879, "atoms_Å": "Co 0.000 0.000 0.000; F 1.164 -2.229 2.114; P 1.151 -1.847 0.621; F 0.821 -3.199 -0.039; F 2.662 -1.724 0.329; F 2.578 1.155 -1.470; P 1.161 0.659 -1.827; F 0.633 1.826 -2.681; F 1.474 -0.394 -2.908; F -0.023 1.532 2.922; P 0.674 1.506 1.550; F 2.149 1.309 1.957; F 0.663 3.000 1.173"}}, {"species": "Co(PF3)3⁻", "spin": "singlet", "spins_relaxed": ["singlet", "triplet"], "starts_relaxed": {"by the learned potential": 32, "by DFT": 6}, "in_ωB97X-D3(BJ)": {"parts": [{"part": "Co", "count": 1, "Hirshfeld_charge_e": -0.28}, {"part": "PF3", "count": 3, "distances_Å": {"Co–P": 1.994}, "Hirshfeld_charge_e": -0.24}], "angles_degrees": {"P–Co–P": [112]}, "zero_point_energy_eV": 0.848, "atoms_Å": "Co 0.000 0.000 0.000; F -3.000 -1.084 -0.108; P -1.928 -0.051 0.507; F -2.866 1.228 0.316; F -2.391 -0.282 2.019; F -0.575 2.909 -1.004; P 0.470 1.703 -0.925; F 0.904 1.812 -2.472; F 1.657 2.637 -0.404; F 2.305 0.721 2.002; P 1.182 -0.332 1.571; F 2.145 -1.611 1.739; F 0.578 -0.439 3.047"}}], "notes_on_the_results": {"doubts": ["The double hybrid lies 2.33 eV outside the other functionals' range for the adiabatic electron affinity (and over 0.6 eV for the anion's vertical detachment energy, the vertical electron affinity and 4 thresholds). Either side may be wrong, as where one determinant describes a species badly.", "In the reference determinant of B2GP-PLYP-D3(BJ), Co(PF3)3 is a mixture of spins (⟨S²⟩ is 1.05, against 0.75 for a pure doublet), which makes B2GP-PLYP-D3(BJ) less sure.", "In the reference determinant of B2GP-PLYP-D3(BJ), Co(PF3)2 is a mixture of spins (⟨S²⟩ is 1.59, against 0.75 for a pure doublet), which makes B2GP-PLYP-D3(BJ) less sure.", "In B2GP-PLYP-D3(BJ), Co(PF3)2 slid away from the electronic state that it started in.", "The methods disagree on the spin of Co(PF3)2⁻: the triplet is lower in B2GP-PLYP-D3(BJ), by up to 0.95 eV. The relaxed Co(PF3)2⁻ is taken as the singlet in every method.", "In ωB97M-V, Co(PF3)2⁻ is a mixture of spins (⟨S²⟩ is 0.23, against 0.00 for a pure singlet), and no energy is corrected for that.", "In the reference determinant of B2GP-PLYP-D3(BJ), Co(PF3)3 at the anion's structure is a mixture of spins (⟨S²⟩ is 0.96, against 0.75 for a pure doublet), which makes B2GP-PLYP-D3(BJ) less sure."]}, "run_times": ["search over shapes, conformers and spins, with the learned potential OrbMol-v2, 2 runs (9 to 13 atoms): 21 to 37 s each on 4 vCPUs (AMD EPYC).", "ωB97X-D3(BJ) relaxations of a neutral species, with its vibrations, and its single points in four functionals and with spin–orbit coupling, and its ions at that structure, its Hartree–Fock orbitals and its dipole in small fields, in PySCF (13 atoms): 4,284 s on 16 vCPUs (AMD EPYC).", "search over the ions' shapes, conformers and spins, with the learned potential OrbMol-v2, 3 runs (4 to 13 atoms): 19 to 77 s each on 4 vCPUs (AMD EPYC).", "ωB97X-D3(BJ) relaxations of a cation, with its vibrations, and its single points in four functionals and with spin–orbit coupling, in PySCF (13 atoms): 3,043 s on 16 vCPUs (Intel Xeon).", "ωB97X-D3(BJ) relaxations of an anion, with its vibrations, and its single points in four functionals and with spin–orbit coupling, in PySCF (13 atoms): 3,022 s on 16 vCPUs (Intel Xeon).", "ωB97X-D3(BJ) relaxations of a neutral species, with its vibrations, and its single points in four functionals and with spin–orbit coupling, and its ions at that structure, its Hartree–Fock orbitals and its dipole in small fields, in PySCF (9 atoms): 3,735 s on 8 vCPUs (Intel Xeon).", "ωB97X-D3(BJ) relaxations of a cation, with its vibrations, and its single points in four functionals and with spin–orbit coupling, in PySCF (9 atoms): 2,301 s on 8 vCPUs (AMD EPYC).", "ωB97X-D3(BJ) relaxations of an anion, with its vibrations, and its single points in four functionals and with spin–orbit coupling, in PySCF (9 atoms): 3,486 s on 8 vCPUs (AMD EPYC).", "ωB97X-D3(BJ) relaxations of a neutral species, with its vibrations, and its single points in four functionals and with spin–orbit coupling, and its ions at that structure, its Hartree–Fock orbitals and its dipole in small fields, in PySCF (4 atoms): 63 s on 4 vCPUs (AMD EPYC).", "ωB97X-D3(BJ) relaxations of a cation, with its vibrations, and its single points in four functionals and with spin–orbit coupling, in PySCF (4 atoms): 135 s on 4 vCPUs (AMD EPYC).", "ωB97X-D3(BJ) relaxations of an anion, with its vibrations, and its single points in four functionals and with spin–orbit coupling, in PySCF (4 atoms): 226 s on 4 vCPUs (AMD EPYC)."]}